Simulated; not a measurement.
{"material": "amorphous SiO₂/largely crystalline HfO₂ with an oxide layer of 75% Ce and 25% Gd", "family": "dipole layers between amorphous silica and largely crystalline hafnia", "design": {"dopant": "Ce", "codopant": "Gd", "share": 25}, "added_cations_1e14_per_cm2": {"Ce": 5.44, "Gd": 1.81}, "method": "Learned potentials made this structure. NEP89 quenched the two films, and PET-MAD relaxed them, and then, with every mass set to 25 u, melted the middle of the stack at 5000 K, held it at 3200 K for 4.5 ps, cooled it to 1400 K in 9 ps and then to 100 K, and relaxed it. r²SCAN in VASP at 420 eV (PAW, Γ point, dipole correction) then relaxed it for up to 12 steps, towards 0.12 eV/Å. Atoms tagged 0 stayed where the potentials put them, and those tagged 2 moved as one body. A threshold shift is the vacuum step of a blank, which is the same stack with a layer of HfO₂, less this stack's. The learned potential is poor for open 4f shells, so it melted Y in place of Gd, and only the DFT relaxation tells the two apart. There Gd is trivalent, with its 4f electrons held in the core, so their levels are left out of the gap. Our DFT code has no PAW file of Eu, Gd or Yb with 4f in the core, so VASP calculated these cells. The undoped ones are our DFT code's.", "check_against_measurements": "This method missed its check: for six elements, differences between mean shifts were 0.32 V off, where 0.25 was allowed and predicting no change gives 0.44. That supports a large change's direction, and not its size. The other quantities are unchecked. No measured shift was compared for Ce. Measured with Gd alone, in other stacks: about −0.35 V from a cap of unknown dose, though +0.11 V without the gate's silicon overlayer (Caraveo-Frescas et al., Applied Physics Letters, 2012).", "limits": "There is no silicon channel, gate metal or fixed charge, and the layer was put at the interface by hand. The potentials have no explicit long-range electrostatics. PET-MAD's energies favour large dipoles more than r²SCAN's do, so it probably exaggerates differences between layers. The slab's free faces can set its gap. The melt's height is fixed by an assumed volume for each oxide, which the added thickness mostly repeats.", "note": "This is one small glass. Its step scatters from glass to glass by 0.6 to 1.2 V, depending on the layer, so only the mean of many is a prediction. A state's shares are of its weight inside VASP's PAW spheres, and another division would give other shares.", "zero_of_the_shifts": "The blank only adds HfO₂ to HfO₂, which should shift nothing, yet its vacuum step lies 0.26 ± 0.05 V from that of the stack with no layer, for an unknown cause. So the zero of these shifts is unsure by about that much, and those from the blank were mostly more negative than the measured ones.", "threshold_shift_of_all_cells_V": {"mean": -0.508, "standard_error": 0.065, "cells": 121, "mean_from_the_stack_with_no_layer": -0.233}, "r2SCAN": {"vacuum_step_hafnia_less_silica_eV": -0.355, "slab_gap_eV": 1.344, "highest_filled_state_shares": {"Si": 0.0, "O": 0.9, "Hf": 0.04, "Ce": 0.06, "Gd": 0.01}, "lowest_empty_state_shares": {"Si": 0.0, "O": 0.01, "Hf": 0.0, "Ce": 0.99, "Gd": 0.0}, "threshold_shift_V": -0.041, "largest_force_left_eV_per_angstrom": 0.127, "dopants": {"Ce": {"effective_coordination_number": 5.43, "oxygen_bond_angstrom": 2.274, "share_of_its_oxygens_on_Si": 0.48, "share_of_its_oxygens_on_Hf": 0.48}, "Gd": {"effective_coordination_number": 4.64, "oxygen_bond_angstrom": 2.222, "share_of_its_oxygens_on_Si": 0.8, "share_of_its_oxygens_on_Hf": 0.2}}, "Si_O_Si_bridges": 38, "oxygens_on_one_Si": 20, "O_O_bonds": 0}, "structure_from_the_learned_potentials": {"cell_angstrom": [10.5, 10.5, 30.0], "elements": "Si O O Si Si Si Si O O Si Si O Si O O O O O O Si O O Si O O O O Si O Si O Si O O O O O O Si O O O Si O Si O Si Si O Si O Si Si O O Si O O O O O O O Si O Si O O O O O O O O O O Hf O O O O O O Hf Hf O Hf Hf Hf Hf O Hf O O Hf Hf Hf O O O O O O Hf Hf O O O O O O O Hf O O Hf O O O O O Hf O Hf O O O O O O O Hf O Hf O Hf Hf O O O Hf O Hf Hf Ce Ce O O O O O O O Gd O Ce Ce O Ce O O O Gd O O Ce O", "tags": "11100111110010101000110110011010100010101011100001110010100110110111010111121121121111111211121121112122112111212211122121112212122112112111221111111111111111111111111", "positions_angstrom": [[10.063, 10.064, 13.325], [2.739, 5.719, 9.575], [2.703, 9.95, 11.397], [3.596, 3.694, 6.415], [5.059, 10.08, 8.235], [1.532, 1.791, 14.188], [9.716, 1.066, 17.449], [0.231, 0.861, 14.054], [7.369, 0.388, 10.656], [1.894, 8.602, 11.817], [6.963, 6.134, 8.002], [6.933, 4.547, 8.293], [8.807, 10.141, 10.653], [4.485, 0.013, 5.024], [7.12, 1.908, 12.755], [4.47, 0.942, 7.538], [8.65, 6.039, 16.135], [0.477, 1.61, 7.682], [4.698, 9.013, 7.087], [1.615, 8.083, 6.874], [9.366, 4.65, 14.045], [10.493, 6.044, 9.107], [4.222, 6.594, 6.368], [8.816, 3.779, 10.154], [0.822, 4.57, 16.295], [10.227, 4.294, 7.024], [6.672, 10.283, 8.401], [4.313, 10.049, 11.276], [9.135, 9.172, 14.298], [5.058, 1.201, 6.021], [0.693, 9.065, 12.764], [3.952, 9.093, 5.623], [9.857, 10.489, 9.479], [4.401, 7.62, 5.087], [2.312, 8.982, 5.664], [0.42, 6.954, 6.801], [1.045, 5.425, 11.558], [8.428, 6.353, 7.3], [3.001, 4.125, 9.245], [5.656, 6.439, 7.11], [9.411, 0.241, 12.02], [4.059, 3.789, 7.962], [6.496, 1.553, 11.293], [3.473, 3.317, 10.509], [7.556, 3.392, 9.268], [4.502, 2.638, 5.571], [7.608, 0.792, 7.502], [0.862, 3.185, 7.499], [8.03, 2.126, 8.374], [7.811, 7.134, 10.916], [2.751, 7.552, 12.713], [1.276, 6.224, 10.145], [9.959, 5.845, 7.54], [2.048, 3.235, 6.398], [8.56, 8.557, 10.713], [10.395, 0.1, 7.935], [7.057, 6.826, 9.493], [1.39, 3.783, 8.925], [3.802, 5.15, 5.766], [4.56, 9.696, 9.702], [4.934, 1.072, 11.541], [8.996, 0.065, 7.073], [2.72, 7.169, 15.541], [6.555, 1.995, 14.277], [0.916, 9.347, 7.674], [2.152, 3.625, 16.422], [6.406, 2.839, 10.328], [4.966, 9.091, 12.372], [6.688, 1.162, 6.186], [1.392, 7.822, 10.48], [2.917, 7.122, 7.282], [8.847, 6.156, 11.719], [7.168, 4.287, 17.174], [1.249, 3.906, 20.359], [4.956, 2.702, 17.105], [6.752, 0.39, 24.976], [9.078, 3.984, 15.988], [3.837, 2.258, 20.962], [8.681, 6.166, 23.336], [10.277, 6.072, 19.992], [2.36, 8.952, 17.874], [9.946, 4.126, 22.594], [8.881, 2.581, 20.448], [7.826, 3.795, 19.059], [3.634, 7.398, 17.335], [1.371, 3.209, 13.348], [5.47, 4.221, 15.744], [5.251, 6.291, 20.534], [0.145, 2.52, 21.498], [5.279, 5.966, 23.845], [9.123, 7.69, 21.274], [5.506, 2.525, 22.111], [4.838, 9.29, 16.704], [3.592, 9.557, 23.804], [5.088, 9.309, 20.074], [10.337, 6.051, 22.045], [7.618, 7.744, 22.629], [3.462, 10.066, 20.907], [0.123, 7.162, 17.714], [3.484, 0.926, 18.471], [6.664, 4.967, 24.819], [1.875, 2.141, 15.796], [0.384, 7.667, 23.1], [5.512, 10.008, 23.785], [1.897, 10.37, 19.311], [6.394, 8.353, 21.11], [7.425, 2.832, 22.886], [6.41, 5.996, 22.145], [9.542, 4.192, 18.13], [4.167, 4.649, 20.102], [2.003, 2.629, 22.72], [3.922, 7.295, 21.671], [2.756, 0.701, 22.548], [6.077, 8.036, 23.956], [0.221, 6.983, 14.508], [9.661, 7.979, 19.3], [0.786, 8.846, 20.19], [6.397, 0.422, 22.168], [4.637, 4.253, 22.822], [6.958, 7.925, 15.767], [3.525, 6.697, 24.347], [2.817, 4.166, 21.695], [8.273, 1.46, 18.217], [7.697, 0.864, 20.111], [8.56, 9.423, 23.247], [9.904, 0.958, 22.691], [3.329, 4.333, 15.581], [8.916, 2.553, 24.925], [4.924, 7.658, 19.005], [1.852, 5.792, 22.313], [4.472, 1.443, 23.372], [0.889, 5.16, 18.554], [5.163, 5.976, 16.923], [8.194, 1.082, 23.806], [2.125, 9.946, 15.462], [10.223, 9.487, 21.998], [8.318, 4.209, 24.02], [6.263, 5.675, 14.451], [1.274, 0.94, 20.93], [9.019, 9.982, 20.257], [2.475, 7.825, 23.103], [1.47, 9.756, 22.852], [4.152, 2.765, 18.924], [7.09, 6.455, 17.341], [3.819, 0.497, 16.058], [7.17, 9.738, 16.699], [6.255, 2.633, 19.995], [9.465, 9.997, 16.978], [7.025, 5.602, 19.399], [2.405, 3.523, 18.022], [3.788, 5.22, 13.126], [0.54, 0.975, 18.344], [9.733, 2.118, 16.246], [9.856, 4.17, 11.922], [6.316, 0.615, 15.099], [4.917, 7.125, 13.294], [0.757, 8.524, 16.072], [5.124, 2.788, 14.214], [8.438, 6.75, 14.078], [2.956, 1.218, 13.714], [7.38, 3.089, 15.116], [2.547, 6.183, 18.385], [3.617, 3.021, 12.551], [6.283, 10.447, 19.019], [6.715, 7.198, 12.131], [1.836, 5.741, 13.997], [7.867, 8.066, 18.283]]}, "structure_after_r2SCAN": {"cell_angstrom": [10.5, 10.5, 30.0], "elements": "Si O O Si Si Si Si O O Si Si O Si O O O O O O Si O O Si O O O O Si O Si O Si O O O O O O Si O O O Si O Si O Si Si O Si O Si Si O O Si O O O O O O O Si O Si O O O O O O O O O O Hf O O O O O O Hf Hf O Hf Hf Hf Hf O Hf O O Hf Hf Hf O O O O O O Hf Hf O O O O O O O Hf O O Hf O O O O O Hf O Hf O O O O O O O Hf O Hf O Hf Hf O O O Hf O Hf Hf Ce Ce O O O O O O O Gd O Ce Ce O Ce O O O Gd O O Ce O", "tags": "11100111110010101000110110011010100010101011100001110010100110110111010111121121121111111211121121112122112111212211122121112212122112112111221111111111111111111111111", "positions_angstrom": [[10.012, 10.205, 13.258], [2.733, 5.743, 9.562], [2.65, 10.072, 11.376], [3.596, 3.694, 6.415], [5.059, 10.08, 8.235], [1.483, 1.939, 14.16], [9.6, 1.305, 17.383], [0.225, 0.956, 14.009], [7.302, 0.44, 10.635], [1.839, 8.714, 11.758], [6.963, 6.134, 8.002], [6.933, 4.547, 8.293], [8.75, 10.215, 10.639], [4.485, 0.013, 5.024], [7.084, 1.989, 12.726], [4.47, 0.942, 7.538], [8.576, 6.239, 16.079], [0.477, 1.61, 7.682], [4.698, 9.013, 7.087], [1.615, 8.083, 6.874], [9.327, 4.809, 14.009], [10.503, 6.064, 9.105], [4.222, 6.594, 6.368], [8.845, 3.802, 10.094], [0.732, 4.773, 16.205], [10.227, 4.294, 7.024], [6.672, 10.283, 8.401], [4.262, 10.161, 11.256], [9.114, 9.352, 14.293], [5.058, 1.201, 6.021], [0.572, 9.164, 12.629], [3.952, 9.093, 5.623], [9.832, 10.498, 9.476], [4.401, 7.62, 5.087], [2.312, 8.982, 5.664], [0.42, 6.954, 6.801], [1.038, 5.544, 11.567], [8.428, 6.353, 7.3], [2.996, 4.149, 9.22], [5.656, 6.439, 7.11], [9.337, 0.401, 11.983], [4.059, 3.789, 7.962], [6.45, 1.623, 11.271], [3.485, 3.354, 10.478], [7.565, 3.403, 9.25], [4.502, 2.638, 5.571], [7.608, 0.792, 7.502], [0.862, 3.185, 7.499], [8.03, 2.126, 8.374], [7.726, 7.212, 10.906], [2.691, 7.713, 12.709], [1.284, 6.289, 10.121], [9.959, 5.845, 7.54], [2.048, 3.235, 6.398], [8.5, 8.633, 10.767], [10.395, 0.1, 7.935], [7.028, 6.872, 9.472], [1.39, 3.783, 8.925], [3.802, 5.15, 5.766], [4.533, 9.73, 9.705], [4.884, 1.174, 11.501], [8.996, 0.065, 7.073], [2.598, 7.354, 15.472], [6.507, 2.156, 14.231], [0.916, 9.347, 7.674], [2.054, 3.818, 16.353], [6.407, 2.912, 10.315], [4.915, 9.243, 12.395], [6.688, 1.162, 6.186], [1.416, 7.895, 10.417], [2.917, 7.122, 7.282], [8.759, 6.208, 11.674], [7.046, 4.524, 17.058], [1.107, 4.23, 20.218], [4.878, 2.945, 17.021], [6.618, 0.727, 24.805], [8.992, 4.177, 15.916], [3.694, 2.571, 20.834], [8.548, 6.504, 23.164], [10.145, 6.405, 19.833], [2.338, 9.242, 17.803], [9.812, 4.463, 22.423], [8.737, 2.847, 20.32], [7.695, 4.043, 18.934], [3.506, 7.63, 17.249], [1.29, 3.338, 13.306], [5.377, 4.403, 15.656], [5.14, 6.558, 20.382], [0.003, 2.843, 21.358], [5.145, 6.304, 23.674], [8.986, 8.017, 21.114], [5.368, 2.863, 21.968], [4.79, 9.448, 16.588], [3.458, 9.895, 23.632], [4.922, 9.559, 19.886], [10.201, 6.389, 21.895], [7.484, 8.082, 22.458], [3.338, 10.373, 20.753], [0.015, 7.483, 17.578], [3.4, 1.199, 18.351], [6.53, 5.305, 24.648], [1.786, 2.311, 15.767], [0.25, 8.004, 22.928], [5.378, 10.346, 23.614], [1.796, 10.67, 19.212], [6.241, 8.705, 20.963], [7.292, 3.17, 22.715], [6.287, 6.34, 21.988], [9.431, 4.427, 18.036], [4.052, 4.932, 19.966], [1.87, 2.967, 22.549], [3.794, 7.603, 21.475], [2.622, 1.038, 22.377], [5.943, 8.374, 23.784], [0.128, 7.157, 14.436], [9.529, 8.304, 19.16], [0.642, 9.176, 20.036], [6.263, 0.759, 21.997], [4.504, 4.59, 22.651], [6.868, 8.108, 15.602], [3.391, 7.035, 24.176], [2.677, 4.502, 21.552], [8.152, 1.724, 18.109], [7.528, 1.135, 20.008], [8.426, 9.761, 23.076], [9.77, 1.295, 22.52], [3.23, 4.478, 15.466], [8.782, 2.891, 24.754], [4.851, 7.879, 18.837], [1.718, 6.13, 22.142], [4.338, 1.781, 23.201], [0.754, 5.411, 18.464], [5.018, 6.223, 16.708], [8.06, 1.419, 23.635], [2.115, 10.094, 15.356], [10.088, 9.816, 21.851], [8.184, 4.546, 23.849], [6.327, 5.804, 14.416], [1.16, 1.284, 20.777], [8.867, 10.28, 20.1], [2.341, 8.162, 22.932], [1.336, 10.094, 22.68], [4.063, 3.038, 18.833], [6.952, 6.668, 17.18], [3.732, 0.691, 16.038], [7.089, 9.924, 16.614], [6.117, 2.915, 19.85], [9.377, 10.2, 16.992], [6.874, 5.847, 19.245], [2.332, 3.778, 17.944], [3.793, 5.448, 13.155], [0.449, 1.261, 18.24], [9.654, 2.313, 16.14], [9.831, 4.228, 11.9], [6.196, 0.792, 15.056], [4.869, 7.334, 13.394], [0.619, 8.755, 15.946], [5.108, 2.989, 14.135], [8.372, 6.889, 14.0], [2.935, 1.401, 13.719], [7.344, 3.227, 15.072], [2.401, 6.447, 18.294], [3.56, 3.232, 12.542], [6.158, 10.696, 18.879], [6.634, 7.306, 12.123], [1.742, 5.923, 13.956], [7.735, 8.279, 18.124]]}, "run_times": ["melt and quench of 2 cells with the learned potential PET-MAD, 64 runs (167 atoms): 2,707 to 6,148 s each on 4 vCPUs (AMD EPYC, Intel Xeon).", "r²SCAN relaxation in VASP, 127 runs (167 atoms): 1,610 to 22,745 s each on 16 vCPUs (AMD EPYC, Intel Xeon).", "HSE06 single point in VASP, 4 runs (167 atoms): 1,684 to 2,945 s each on 16 vCPUs (AMD EPYC, Intel Xeon).", "r²SCAN relaxation in VASP, with no result as it passed its time limit: 24,004 s on 16 vCPUs (Intel Xeon)."]}